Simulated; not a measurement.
{"material": "amorphous SiO₂/largely crystalline HfO₂ with an oxide layer of 50% Al and 50% Ga", "family": "dipole layers between amorphous silica and largely crystalline hafnia", "design": {"dopant": "Ga", "codopant": "Al", "share": 50}, "added_cations_1e14_per_cm2": {"Al": 3.63, "Ga": 3.63}, "method": "Learned potentials made this structure. NEP89 quenched the two films, and PET-MAD relaxed them, and then, with every mass set to 25 u, melted the middle of the stack at 5000 K, held it at 3200 K for 4.5 ps, cooled it to 1400 K in 9 ps and then to 100 K, and relaxed it. r²SCAN at 500 eV (PAW, Γ point, dipole correction) then relaxed it for up to 12 steps, towards 0.12 eV/Å. Atoms tagged 0 stayed where the potentials put them, and those tagged 2 moved as one body. The undoped stacks' and crystalline oxides' values were calculated beforehand in the DFT code, with the same PAW files. A threshold shift is the vacuum step of a blank, which is the same stack with a layer of HfO₂, less this stack's.", "check_against_measurements": "This method missed its check: for six elements, differences between mean shifts were 0.32 V off, where 0.25 was allowed and predicting no change gives 0.44. That supports a large change's direction, and not its size. The other quantities are unchecked. Measured with Al alone, in other stacks: +40 mV for each 10¹⁴/cm² (Suarez-Segovia et al., IEEE Electron Device Letters), and +0.12 V for 0.56 nm of its oxide (Zheng et al., IEEE Transactions on Electron Devices, 2022). No measured shift was compared for Ga.", "limits": "There is no silicon channel, gate metal or fixed charge, and the layer was put at the interface by hand. The potentials have no explicit long-range electrostatics. PET-MAD's energies favour large dipoles more than r²SCAN's do, so it probably exaggerates differences between layers. The slab's free faces can set its gap. The melt's height is fixed by an assumed volume for each oxide, which the added thickness mostly repeats.", "note": "This is one small glass. Its step scatters from glass to glass by 0.6 to 1.2 V, depending on the layer, so only the mean of many is a prediction. A state's shares are as the DFT code divides it among the atoms, and another division would give other shares.", "zero_of_the_shifts": "The blank only adds HfO₂ to HfO₂, which should shift nothing, yet its vacuum step lies 0.26 ± 0.05 V from that of the stack with no layer, for an unknown cause. So the zero of these shifts is unsure by about that much, and those from the blank were mostly more negative than the measured ones.", "threshold_shift_of_all_cells_V": {"mean": 0.173, "standard_error": 0.076, "cells": 128, "mean_from_the_stack_with_no_layer": 0.437}, "r2SCAN": {"vacuum_step_hafnia_less_silica_eV": -0.61, "slab_gap_eV": 4.011, "highest_filled_state_shares": {"O": 0.96, "Si": 0.0, "Hf": 0.04, "Al": 0.0, "Ga": 0.0}, "lowest_empty_state_shares": {"O": 0.6, "Si": 0.06, "Hf": 0.11, "Al": 0.03, "Ga": 0.2}, "threshold_shift_V": -1.013, "largest_force_left_eV_per_angstrom": 0.458, "dopants": {"Al": {"effective_coordination_number": 4.09, "oxygen_bond_angstrom": 1.788, "share_of_its_oxygens_on_Si": 0.67, "share_of_its_oxygens_on_Hf": 0.53}, "Ga": {"effective_coordination_number": 3.76, "oxygen_bond_angstrom": 1.85, "share_of_its_oxygens_on_Si": 0.36, "share_of_its_oxygens_on_Hf": 0.57}}, "Si_O_Si_bridges": 41, "oxygens_on_one_Si": 14, "O_O_bonds": 0}, "structure_from_the_learned_potentials": {"cell_angstrom": [10.5, 10.5, 28.0], "elements": "O Si O Si O O O Si Si Si Si O O O O O O O Si O O O O O O O O Si Si O O O Si Si Si Si O O O O O Si O Si Si O O Si O O O Si Si Si O O Si O O O O O O O O O O Si Si O O Si O O O O Hf O Hf O Hf O O O O O O O Hf O O O O Hf O Hf Hf Hf Hf Hf O O O O O O O O Hf Hf O O O O O O O O Hf Hf O O Hf O Hf O O Hf O Hf O Hf O O Hf O Hf O Hf Hf O Hf O O O Al O Ga O O O Al Ga Ga Al O Ga Al O O O O O O", "tags": "11100011011101111000110011011101001011001111000111100000000100000100000112211211111112122112122122112222121111211122211212222222211211212212112211111111111111111111", "positions_angstrom": [[10.233, 3.479, 11.014], [6.714, 4.085, 15.921], [6.155, 2.642, 9.242], [8.991, 2.382, 6.219], [5.299, 9.043, 7.118], [9.316, 6.219, 5.133], [1.228, 3.48, 16.208], [7.712, 0.989, 11.392], [4.609, 7.704, 7.701], [0.88, 5.721, 13.065], [5.313, 2.452, 10.619], [1.976, 0.316, 10.519], [9.418, 9.768, 7.48], [8.402, 1.882, 12.536], [7.244, 5.292, 9.752], [3.249, 7.39, 11.527], [3.977, 5.386, 9.599], [3.86, 3.095, 8.006], [1.38, 1.75, 6.578], [6.755, 5.609, 5.125], [1.424, 4.228, 13.521], [4.598, 7.829, 9.299], [10.026, 8.776, 5.132], [5.055, 3.831, 5.866], [5.761, 9.461, 13.578], [8.361, 1.306, 9.964], [8.08, 2.36, 7.572], [4.278, 6.765, 10.478], [0.436, 4.726, 10.262], [7.575, 5.214, 12.446], [10.437, 7.407, 7.33], [6.106, 1.215, 11.398], [5.292, 5.45, 5.799], [2.692, 6.386, 6.15], [2.812, 1.092, 9.347], [8.342, 5.941, 8.758], [5.591, 6.454, 11.36], [9.828, 5.545, 9.385], [0.071, 2.704, 6.491], [8.96, 0.892, 5.514], [1.744, 4.199, 9.419], [1.564, 0.138, 12.09], [0.906, 5.766, 11.457], [9.564, 8.908, 11.367], [9.948, 10.167, 5.982], [8.339, 5.241, 7.318], [8.464, 3.611, 5.3], [7.336, 1.665, 8.755], [8.12, 9.885, 11.734], [9.043, 7.607, 12.08], [6.962, 2.614, 15.274], [4.161, 2.634, 6.484], [5.199, 0.071, 7.633], [8.218, 5.172, 5.699], [0.951, 0.298, 5.979], [2.693, 2.35, 5.812], [10.4, 7.28, 5.7], [2.547, 5.174, 7.243], [3.906, 0.121, 8.611], [10.04, 8.831, 9.829], [8.208, 7.57, 8.599], [5.4, 6.366, 7.166], [3.919, 6.022, 5.115], [6.625, 0.3, 8.34], [1.715, 1.569, 8.141], [3.754, 2.093, 10.328], [4.995, 1.237, 6.507], [9.597, 8.398, 8.33], [3.162, 4.442, 8.57], [3.12, 7.67, 7.044], [1.366, 6.71, 5.298], [6.557, 5.16, 11.233], [5.765, 6.21, 19.252], [1.976, 9.747, 22.88], [1.977, 6.249, 22.885], [9.893, 5.696, 13.768], [1.394, 4.64, 17.973], [1.974, 2.746, 22.881], [5.548, 8.367, 15.246], [7.532, 7.758, 14.239], [1.916, 7.468, 16.071], [1.131, 2.846, 19.214], [2.819, 0.673, 17.939], [10.174, 0.593, 17.13], [5.114, 2.024, 18.667], [4.381, 4.499, 20.871], [3.395, 1.822, 14.643], [9.631, 4.505, 20.87], [3.127, 7.998, 22.456], [1.79, 9.644, 15.702], [1.586, 8.294, 17.85], [9.634, 7.997, 20.871], [0.327, 9.905, 19.273], [3.123, 0.997, 22.453], [6.902, 1.0, 21.068], [9.894, 4.535, 15.593], [0.541, 9.747, 21.351], [5.792, 6.249, 21.355], [10.136, 7.926, 18.64], [6.734, 7.869, 18.471], [9.628, 1.004, 20.868], [1.656, 4.499, 21.066], [9.667, 9.751, 22.819], [9.665, 2.751, 22.821], [8.384, 6.664, 18.659], [9.669, 6.249, 22.827], [5.517, 7.092, 16.938], [0.568, 6.124, 19.192], [8.707, 9.817, 16.384], [8.31, 4.511, 18.951], [6.906, 4.5, 21.065], [9.698, 4.243, 17.591], [8.329, 2.616, 19.353], [0.239, 9.68, 12.132], [4.377, 0.998, 20.871], [7.228, 6.248, 22.884], [4.418, 9.75, 22.829], [6.786, 4.249, 17.596], [3.118, 2.063, 19.198], [8.373, 0.999, 22.453], [6.864, 9.062, 16.675], [4.418, 6.246, 22.824], [8.377, 7.998, 22.455], [1.661, 7.998, 21.065], [3.124, 4.496, 22.455], [7.225, 2.751, 22.882], [6.908, 7.997, 21.067], [5.788, 2.75, 21.355], [7.227, 9.747, 22.881], [5.666, 0.45, 17.642], [5.188, 4.596, 15.778], [5.789, 9.748, 21.356], [9.846, 8.278, 16.618], [8.466, 9.323, 18.645], [0.538, 2.749, 21.352], [4.656, 10.105, 16.002], [8.375, 4.499, 22.454], [1.652, 0.998, 21.064], [9.102, 0.846, 18.865], [0.54, 6.25, 21.355], [3.3, 3.894, 18.305], [4.758, 5.298, 17.639], [4.383, 8.004, 20.874], [4.415, 2.748, 22.823], [9.68, 2.826, 14.403], [8.361, 6.482, 13.309], [1.165, 1.514, 12.832], [2.126, 3.003, 14.734], [7.937, 5.034, 15.386], [5.762, 9.625, 19.119], [5.604, 3.828, 11.401], [7.45, 9.326, 13.394], [1.346, 10.16, 17.527], [10.307, 2.726, 12.622], [2.928, 8.024, 13.095], [2.676, 9.826, 13.03], [3.167, 0.068, 14.943], [8.181, 1.857, 14.326], [8.27, 0.055, 14.488], [3.668, 7.81, 14.723], [2.931, 6.065, 17.145], [7.597, 0.892, 17.405], [1.567, 7.037, 13.716], [0.599, 5.982, 16.252]]}, "structure_after_r2SCAN": {"cell_angstrom": [10.5, 10.5, 28.0], "elements": "O Si O Si O O O Si Si Si Si O O O O O O O Si O O O O O O O O Si Si O O O Si Si Si Si O O O O O Si O Si Si O O Si O O O Si Si Si O O Si O O O O O O O O O O Si Si O O Si O O O O Hf O Hf O Hf O O O O O O O Hf O O O O Hf O Hf Hf Hf Hf Hf O O O O O O O O Hf Hf O O O O O O O O Hf Hf O O Hf O Hf O O Hf O Hf O Hf O O Hf O Hf O Hf Hf O Hf O O O Al O Ga O O O Al Ga Ga Al O Ga Al O O O O O O", "tags": "11100011011101111000110011011101001011001111000111100000000100000100000112211211111112122112122122112222121111211122211212222222211211212212112211111111111111111111", "positions_angstrom": [[10.266, 3.45, 10.968], [6.928, 3.868, 15.687], [6.128, 2.64, 9.219], [8.991, 2.382, 6.219], [5.299, 9.043, 7.118], [9.316, 6.219, 5.133], [1.505, 3.229, 15.962], [7.735, 0.909, 11.317], [4.609, 7.704, 7.701], [1.01, 5.683, 12.974], [5.33, 2.425, 10.618], [1.988, 0.286, 10.447], [9.418, 9.768, 7.48], [8.491, 1.751, 12.462], [7.228, 5.279, 9.717], [3.245, 7.326, 11.432], [4.02, 5.357, 9.57], [3.86, 3.095, 8.006], [1.38, 1.75, 6.578], [6.755, 5.609, 5.125], [1.645, 4.234, 13.405], [4.661, 7.808, 9.292], [10.026, 8.776, 5.132], [5.055, 3.831, 5.866], [6.072, 9.075, 13.299], [8.376, 1.36, 9.92], [8.08, 2.36, 7.572], [4.331, 6.724, 10.448], [0.441, 4.714, 10.225], [7.666, 5.158, 12.365], [10.437, 7.407, 7.33], [6.135, 1.17, 11.35], [5.292, 5.45, 5.799], [2.692, 6.386, 6.15], [2.826, 1.105, 9.327], [8.342, 5.941, 8.758], [5.611, 6.404, 11.368], [9.821, 5.528, 9.367], [0.071, 2.704, 6.491], [8.96, 0.892, 5.514], [1.75, 4.185, 9.396], [1.689, 0.092, 12.031], [0.925, 5.778, 11.374], [9.644, 8.911, 11.35], [9.948, 10.167, 5.982], [8.339, 5.241, 7.318], [8.464, 3.611, 5.3], [7.32, 1.678, 8.744], [8.202, 9.845, 11.517], [9.024, 7.769, 12.296], [7.14, 2.377, 15.1], [4.161, 2.634, 6.484], [5.199, 0.071, 7.633], [8.218, 5.172, 5.699], [0.951, 0.298, 5.979], [2.693, 2.35, 5.812], [10.4, 7.28, 5.7], [2.547, 5.174, 7.243], [3.906, 0.121, 8.611], [10.132, 8.705, 9.825], [8.208, 7.57, 8.599], [5.4, 6.366, 7.166], [3.919, 6.022, 5.115], [6.625, 0.3, 8.34], [1.715, 1.569, 8.141], [3.761, 2.087, 10.333], [4.995, 1.237, 6.507], [9.597, 8.398, 8.33], [3.162, 4.442, 8.57], [3.12, 7.67, 7.044], [1.366, 6.71, 5.298], [6.587, 5.124, 11.217], [6.134, 5.973, 18.995], [2.318, 9.552, 22.605], [2.319, 6.054, 22.609], [10.052, 5.553, 13.688], [1.717, 4.434, 17.738], [2.316, 2.552, 22.605], [5.767, 8.222, 15.075], [7.693, 7.488, 14.398], [2.146, 7.292, 15.882], [1.436, 2.617, 18.944], [3.149, 0.491, 17.664], [10.476, 0.358, 16.825], [5.455, 1.847, 18.422], [4.723, 4.305, 20.596], [3.666, 1.716, 14.387], [9.972, 4.31, 20.594], [3.468, 7.803, 22.181], [2.089, 9.499, 15.504], [1.921, 8.112, 17.66], [9.976, 7.802, 20.596], [0.657, 9.745, 18.999], [3.465, 0.803, 22.178], [7.244, 0.805, 20.792], [10.231, 4.274, 15.429], [0.882, 9.552, 21.076], [6.133, 6.054, 21.08], [10.46, 7.717, 18.406], [7.03, 7.699, 18.253], [9.969, 0.809, 20.593], [1.998, 4.305, 20.791], [10.009, 9.556, 22.544], [10.007, 2.557, 22.545], [8.695, 6.487, 18.384], [10.011, 6.054, 22.551], [5.774, 6.931, 16.744], [0.891, 5.922, 18.934], [9.009, 9.528, 16.16], [8.556, 4.341, 18.738], [7.248, 4.306, 20.79], [9.959, 4.048, 17.378], [8.621, 2.438, 19.099], [0.325, 9.703, 12.093], [4.719, 0.804, 20.595], [7.57, 6.054, 22.608], [4.76, 9.555, 22.553], [7.075, 4.069, 17.33], [3.46, 1.852, 18.94], [8.714, 0.805, 22.177], [7.099, 8.936, 16.515], [4.76, 6.052, 22.549], [8.719, 7.803, 22.179], [2.003, 7.804, 20.789], [3.465, 4.302, 22.179], [7.566, 2.556, 22.606], [7.25, 7.803, 20.791], [6.129, 2.555, 21.079], [7.569, 9.553, 22.606], [6.033, 0.284, 17.386], [5.432, 4.437, 15.532], [6.131, 9.553, 21.08], [10.231, 8.03, 16.359], [8.808, 9.13, 18.361], [0.88, 2.555, 21.076], [4.984, 10.039, 15.728], [8.717, 4.305, 22.179], [1.994, 0.804, 20.789], [9.452, 0.696, 18.573], [0.882, 6.055, 21.08], [3.611, 3.686, 18.05], [5.034, 5.128, 17.404], [4.725, 7.81, 20.598], [4.756, 2.554, 22.548], [9.865, 2.564, 14.295], [8.368, 6.052, 13.652], [1.346, 1.518, 12.748], [2.317, 2.82, 14.387], [8.156, 4.802, 15.084], [6.102, 9.474, 18.889], [5.632, 3.793, 11.406], [7.777, 8.86, 13.191], [1.65, 9.976, 17.317], [10.323, 2.552, 12.482], [3.049, 7.975, 13.002], [2.833, 9.769, 12.881], [3.432, 0.002, 14.814], [8.383, 1.548, 14.251], [8.504, -0.248, 14.282], [3.87, 7.669, 14.554], [3.206, 5.882, 16.943], [7.96, 0.725, 17.127], [1.663, 7.021, 13.614], [0.907, 5.728, 16.061]]}, "run_times": ["melt and quench of 2 cells with the learned potential PET-MAD, 64 runs (164 atoms): 2,013 to 5,082 s each on 4 vCPUs (AMD EPYC, Intel Xeon).", "r²SCAN relaxation, 128 runs (164 atoms): 107 to 628 s each on 16 vCPUs (AMD EPYC, Intel Xeon).", "HSE06 single point, 4 runs (164 atoms): 346 to 918 s each on 16 vCPUs (AMD EPYC, Intel Xeon)."]}